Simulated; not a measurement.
{"formula": "Zr2FeIn", "space_group": "P4/mmm", "property": "Bader charges", "method": {"name": "r²SCAN, with Bader's analysis of the density", "program": "our DFT code", "known_error": "In our tests on over 100 crystals, our DFT code's and VASP's mean charges of an element differed by 0.01 e in the median, and by about 0.3 e at most, in perchlorates, where our DFT code's match a calculation with all the electrons."}, "notes": ["A Bader charge is not an oxidation state: in a salt it's usually smaller, and in an alloy it also counts how the atoms share the space.", "Our own script averages the atoms' charges, and gives any maximum of the density on a bond between two like atoms of a non-metal or metalloid to those atoms.", "Electrons between the atoms, as in an electride, count as an atom's unless the density has a maximum there.", "The remaining notes are on the crystal's structure and ground state.", "r²SCAN puts the magnetic metals Cr, Fe and Co too low in energy beside many of their compounds, so one that has been made can seem unstable, most of all where that element is among its competing phases.", "r²SCAN can give a metal moments that are too large, or that the real one lacks, and can choose the wrong order."], "values": {"mean_charges_e": {"Zr": 1.09, "Fe": -1.2, "In": -0.99}, "mean_basin_volumes_Å3": {"Zr": 16.6, "Fe": 18.9, "In": 26.2}}, "structure": {"cell": {"a": 3.302, "c": 7.166}, "sites": [["Zr", "2g", 0, 0, 0.2136], ["Fe", "1c", 0.5, 0.5, 0], ["In", "1d", 0.5, 0.5, 0.5]], "relaxed_in": "r²SCAN", "starting_structure": "a calculated one from the Alexandria database"}, "ground_state": {"method": "r²SCAN", "program": "our DFT code", "energy_above_hull_meV_per_atom": 86, "magnetic_order": "ferromagnetic"}, "run_times": {"this_property": ["Our DFT code, r²SCAN single point with Bader charges (4 atoms, 2,700 k-points, spin-polarised): 77 s on 4 vCPUs (Intel Xeon)."]}}